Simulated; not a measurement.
{"formula": "Ir2CuZn3", "space_group": "Cmmm", "property": "Mössbauer parameters", "of": {"nucleus": "193Ir"}, "method": {"name": "r²SCAN", "program": "dft", "known_error": "These runs use's own PAW data, which differ from the ground state's."}, "notes": ["Spin–orbit coupling is left out, which can move the gradients at and beside Ir. In our tests it moved some heavy elements' by next to nothing, and Bi's in Bi₂Se₃ by over half."], "structure": {"cell": {"a": 4.124, "b": 12.438, "c": 3.1}, "sites": [["Ir", "4i", 0, 0.3398, 0], ["Cu", "2a", 0, 0, 0], ["Zn", "2c", 0.5, 0, 0.5], ["Zn", "4j", 0, 0.1682, 0.5]], "relaxed_in": "r²SCAN", "starting_structure": "a calculated one from the Alexandria database"}, "values": {"sites": {"Ir": {"isomer_shift_mm_per_s": -1.2, "quadrupole_splitting_mm_per_s": 0.2, "Vzz_1e21_V_per_m2": 1.23, "asymmetry": 0.5, "Vzz_axis": "along c"}}}, "ground_state": {"method": "r²SCAN", "program": "dft", "energy_above_hull_meV_per_atom": 12, "magnetic_order": "none"}, "notes_on_the_results": {"notes": ["The parameters are for atoms at rest. Velocities are for the γ ray of 73 keV. The splitting has the sign of eQVzz, for the ground level's tabulated quadrupole moment Q of +751 mb (Stone, IAEA, INDC(NDS)-0833, 2021).", "By Löwdin's projections in the DFT code, Ir's d orbitals hold 8.55 electrons, and dxy + dx²−y² − (dxz + dyz)/2 − dz² is +0.10, with z along the axis of Vzz. These counts move charge from anions to cations, so they compare only between sites with like neighbours, and to about 0.03 electron. A positive imbalance makes Vzz more positive, but uneven p orbitals, which aren't counted, often outweigh it.", "The isomer shift is against Ir metal, from the density at the nucleus by a straight line that is fitted to the measured shifts of 7 sites. So few sites make the known error itself unsure, and five of them are complex ions, which we calculated in salts of our own choice."]}, "run_times": {"this_property": ["r²SCAN single point with electric field gradients (6 atoms, 5,100 k-points): 39 s on 4 vCPUs (Intel Xeon).", "r²SCAN single point with electric field gradients on a coarser k-mesh as a check (6 atoms, 2,400 k-points): 26 s on 4 vCPUs (Intel Xeon).", "r²SCAN single point (6 atoms, 1,080 k-points): 20 s on 4 vCPUs (AMD EPYC).", "Together these used 5.7 vCPU-minutes."]}}